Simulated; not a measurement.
{"case": "C in place of Si at the interface of Sc₃Si₅(11-20) on Si(001)", "method": "The results below are calculated by density functional theory, and not measured. Each follows the name of its functional. The learned potential PET-MAD relaxed 278 starting structures. From its lowest, undistorted sites and forms found in other regions, r²SCAN in our DFT code (PAW, 500 eV, Gaussian smearing of 0.1 eV) relaxed 29 to 0.02 eV/Å on a shifted 3×2 k-mesh, and gave the listed sites' values on 6×4. The slab has a dipole correction. Its two ends are held, at the distance that PET-MAD's relaxation or else the clean cell gave, unless r²SCAN's stress across it was over 0.3 GPa and so reset that. HSE06, also in our DFT code, ran on the whole cell at r²SCAN's structures. Its value is its difference from r²SCAN on 3×2, added to r²SCAN's. Taking that on 2×1 instead moves the energies and shifts that are given by up to 0.05 eV. For 5 of HSE06's sites our DFT code warned that a state with a gap or unpaired electrons might lie lower, which wasn't pursued. Band edges are the bulk crystal's in the same functional, placed in the cell by the potential at its atoms. For the lower density, only each region's lowest site, and any undistorted rival of a distorted one, were relaxed again by r²SCAN in a wider cell, with spin where they had it and values on 3×3. The meshes leave a change of under about 0.03 eV between the densities unresolved. A site has spin only where a moment is given. Nothing has spin–orbit coupling.", "check_against_measurements": "This method failed its check against measurements: r²SCAN missed 14 segregation and partition energies at silicides and germanides by 0.46 eV (root mean square), against 0.28 eV for guessing zero, though nearly all of those rest on one study each and about half weren't at equilibrium. Its shifts at the lowest site missed 22 measured changes in the effective barrier, mostly at unknown densities of dopant, by 0.26 eV, against 0.29 eV for guessing no change, and had the right sign for only 11 of the 15 that were 0.1 eV or more. No measurement tested the segregation energy from the semiconductor's interior, which site is lowest, the barriers themselves, or any value in HSE06 or at the lower density.", "numerical_checks": "In 24 cases at contacts, r²SCAN single points in VASP came within 0.08 eV of our DFT code's for one segregation energy each and any shift, and a finer k-mesh moved those by up to 0.04 eV. A longer search found no lower site for that energy but for a form of Se in Si that only a dense sheet can take. A slab thinner by a fifth moved four dopants' energies at one contact by up to 0.07 eV from the semiconductor's interior and 0.13 eV from the metal's.", "limits": "This is one ordered interface at 0 K, with one dopant atom in each cell. It has no steps, dislocations, vacancies, clusters or second phases, which can dominate a real sample, and nothing tests whether so much of the dopant would dissolve.", "interface": "Calculated figures here are r²SCAN's, unless another method is named. Sc₃Si₅ (AlB₂ type with ordered vacancies, space group P-62m, with a = 6.30 and c = 3.89 Å before straining) is laid with its (11-20) face on Si(001), and its [0 0 0 1] direction along the semiconductor's [1 −1 0]. The semiconductor has r²SCAN's own lattice, and the contact is strained to fit it, by −0.9% along that direction and +5.8% across it. That leaves it under a mean tension of 2.7 GPa, which a relaxed film lacks. That stress lowers a dopant's energy inside the contact by about 0.08 eV for each 5 Å³ that it adds, and does the opposite for one that shrinks the crystal. This orientation was picked because it fits a small cell, and needn't be the one in which a real film grows. The Si ends in a plane of 6 Si, with 1 bond between those atoms. The next plane has 4 Si, and the one over it 6 Sc. The bonds from the semiconductor to the contact, up to 1.2 times the sum of the covalent radii, are 12 Si–Sc of 2.97 to 3.13 Å and 8 Si–Si of 2.37 to 2.38 Å. The slab has 29 Å of the semiconductor under 17 Å of the contact. The contact's far face is held on the strained crystal's sites, and is bare. Hydrogen closes every bond of the semiconductor's far face. The learned potential PET-MAD searched over where each crystal ends and how the two lie, with single atoms of Sc and Si added or removed, and r²SCAN relaxed 10 of its lowest structures. The lowest of those was taken. Short anneals with that potential then found no lower arrangement of the same atoms. The search may have missed a lower structure, and kept only abrupt ones, so any mixing or further reaction of the two crystals is left out. The structure wasn't compared with a measured one.", "definitions": "The segregation energy is that of the cell with C on the lowest site found at the interface, less that with it on the lowest found in one side's interior, both in place of Si. It is negative where the dopant prefers the interface, which reaches from about 3.6 Å under the boundary to 4.2 Å over it. The boundary is the height at which Si, below, meets Sc₃Si₅. The energies in sites count from that lowest site at the interface. Every cell is neutral and has one dopant, so in an interior too the dopants form a sheet. Its carriers can pass to the other side, 1 to 2 nm away, so that reference isn't a bulk crystal's at a set Fermi level. The shift is the doped cell's barrier for electrons less the clean cell's, from the electrostatic potential at the deep atoms of each side, so that it includes any band bending in the first 1 to 2 nm. The barrier for holes changes by as much the other way. A barrier lies between the Fermi level and a band edge of bulk Si, and is negative where the Fermi level is in that band. C was also tried in place of Sc or as an interstitial, with DFT only where the potential put that near the lowest. Sites that replace different atoms are compared at the chemical potentials that the crystals Si and Sc₃Si₅ set.", "warnings": ["Some of these results are doubtful; see the notes after them."], "dopant_density_in_1e14_per_cm2": 1.12, "segregation_energy_eV": {"from the interior of Si": {"r2SCAN": -0.51, "HSE06": -0.61}, "from the interior of Sc₃Si₅": {"r2SCAN": -0.93, "HSE06": -1.11}}, "electron_barrier_shift_eV": {"r2SCAN": 0.07, "HSE06": 0.1}, "lowest_site_at_the_interface": {"relaxed_in": "r2SCAN", "place": "the third atomic layer of Si", "sort": "in place of Si", "height_over_the_boundary_A": -3.5, "neighbours": "4 Si at 1.98 to 2.00 Å", "replaces_atom": 134, "largest_move_of_another_atom_A": 0.9}, "partition_energy_eV": {"inside Sc₃Si₅ less inside Si": {"r2SCAN": 0.42, "HSE06": 0.51}}, "barriers_eV": {"r2SCAN": {"clean": {"for electrons": 0.06, "for holes": 0.71}, "doped": {"for electrons": 0.13, "for holes": 0.64}}, "HSE06": {"clean": {"for electrons": 0.14, "for holes": 1.01}, "doped": {"for electrons": 0.24, "for holes": 0.91}}}, "at_a_lower_density_in_r2SCAN": {"dopant_density_in_1e14_per_cm2": 0.56, "segregation_energy_eV": {"from the interior of Si": -0.57, "from the interior of Sc₃Si₅": -1.06}, "electron_barrier_shift_eV": 0.07, "neighbours_at_the_interface": "4 Si at 1.95 to 1.97 Å"}, "over_all_sorts_of_site_in_r2SCAN": {"lowest_sort": {"at the interface": "as an interstitial", "inside Si": "in place of Si", "inside Sc₃Si₅": "as an interstitial"}, "segregation_energy_eV": {"from the interior of Si": -0.83, "from the interior of Sc₃Si₅": -0.19}, "electron_barrier_shift_eV": -0.05}, "sites": [{"relaxed_in": "r2SCAN", "place": "the interior of Si", "sort": "in place of Si", "height_over_the_boundary_A": -15.6, "neighbours": "4 Si at 2.01 to 2.04 Å", "replaces_atom": 63, "counts_as_the_interface": false, "energy_eV": {"r2SCAN": 0.51}}, {"relaxed_in": "r2SCAN", "place": "the interior of Si", "sort": "in place of Si", "height_over_the_boundary_A": -14.2, "neighbours": "4 Si at 2.01 to 2.04 Å", "replaces_atom": 64, "counts_as_the_interface": false, "energy_eV": {"r2SCAN": 0.51, "HSE06": 0.61}}, {"relaxed_in": "r2SCAN", "place": "the seventh atomic layer of Si", "sort": "in place of Si", "height_over_the_boundary_A": -8.8, "neighbours": "4 Si at 2.01 to 2.03 Å", "replaces_atom": 68, "counts_as_the_interface": false, "energy_eV": {"r2SCAN": 0.41}}, {"relaxed_in": "r2SCAN", "place": "the third atomic layer of Si", "sort": "in place of Si", "height_over_the_boundary_A": -3.5, "neighbours": "4 Si at 1.98 to 2.00 Å", "replaces_atom": 134, "largest_move_of_another_atom_A": 0.9, "counts_as_the_interface": true, "energy_eV": {"r2SCAN": 0.0, "HSE06": 0.0}, "electron_barrier_shift_eV": {"r2SCAN": 0.07, "HSE06": 0.1}}, {"relaxed_in": "r2SCAN", "place": "the second atomic layer of Si", "sort": "in place of Si", "height_over_the_boundary_A": -2.2, "neighbours": "4 Si at 1.97 to 1.98 Å", "replaces_atom": 135, "counts_as_the_interface": true, "energy_eV": {"r2SCAN": 0.04, "HSE06": 0.09}, "electron_barrier_shift_eV": {"r2SCAN": 0.12, "HSE06": 0.14}}, {"relaxed_in": "r2SCAN", "place": "the first atomic layer of Si", "sort": "in place of Si", "height_over_the_boundary_A": -0.7, "neighbours": "3 Si at 1.90 to 1.92 Å and 2 Sc at 2.65 Å", "replaces_atom": 129, "largest_move_of_another_atom_A": 0.9, "counts_as_the_interface": true, "energy_eV": {"r2SCAN": 0.43}, "electron_barrier_shift_eV": {"r2SCAN": 0.15}}, {"relaxed_in": "r2SCAN", "place": "the first atomic layer of Sc₃Si₅", "sort": "in place of Si", "height_over_the_boundary_A": 0.6, "neighbours": "3 Si at 1.90 to 1.95 Å and 4 Sc at 2.90 to 2.93 Å", "replaces_atom": 141, "largest_move_of_another_atom_A": 1.2, "counts_as_the_interface": true, "energy_eV": {"r2SCAN": 0.21}, "electron_barrier_shift_eV": {"r2SCAN": 0.02}}, {"relaxed_in": "r2SCAN", "place": "the first atomic layer of Sc₃Si₅", "sort": "in place of Si", "height_over_the_boundary_A": 0.6, "neighbours": "3 Si at 1.90 to 1.95 Å and 4 Sc at 2.88 to 2.96 Å", "replaces_atom": 130, "largest_move_of_another_atom_A": 0.8, "counts_as_the_interface": true, "energy_eV": {"r2SCAN": 0.24}, "electron_barrier_shift_eV": {"r2SCAN": 0.05}}, {"relaxed_in": "r2SCAN", "place": "the interface", "sort": "as an interstitial", "height_over_the_boundary_A": 1.3, "neighbours": "3 Si at 1.90 to 1.96 Å and 2 Sc at 2.28 Å", "counts_as_the_interface": true, "energy_eV": {"r2SCAN": -0.32, "HSE06": -0.18}, "electron_barrier_shift_eV": {"r2SCAN": -0.05, "HSE06": -0.06}}, {"relaxed_in": "r2SCAN", "place": "the interior of Sc₃Si₅", "sort": "as an interstitial", "height_over_the_boundary_A": 8.3, "neighbours": "2 Si at 1.84 Å and 3 Sc at 2.25 to 2.45 Å", "counts_as_the_interface": false, "energy_eV": {"r2SCAN": -0.13}}, {"relaxed_in": "r2SCAN", "place": "the interior of Sc₃Si₅", "sort": "in place of Si", "height_over_the_boundary_A": 8.9, "neighbours": "2 Si at 1.87 Å and 4 Sc at 2.60 to 2.83 Å", "replaces_atom": 213, "moved_off_that_site_A": 0.8, "largest_move_of_another_atom_A": 0.8, "counts_as_the_interface": false, "energy_eV": {"r2SCAN": 0.93, "HSE06": 1.11}}, {"relaxed_in": "r2SCAN", "place": "the interior of Sc₃Si₅", "sort": "in place of Si", "height_over_the_boundary_A": 9.2, "neighbours": "2 Si at 1.82 to 1.89 Å and 4 Sc at 2.54 to 2.55 Å", "replaces_atom": 186, "moved_off_that_site_A": 0.9, "largest_move_of_another_atom_A": 0.7, "counts_as_the_interface": false, "energy_eV": {"r2SCAN": 1.07}}], "change_in_an_electrons_potential_energy": {"about": "In r²SCAN, with the dopant on that lowest site: the median over the other atoms in slices of 4 Å, against the deep atoms of Si.", "height_over_the_boundary_A": [-29, -27, -22, -18, -14, -10, -6, -2, 2, 6, 10, 14, 17], "eV": [0.0, 0.0, 0.0, 0.0, 0.0, 0.01, 0.02, 0.0, -0.02, -0.05, -0.05, -0.08, -0.08]}, "structures": {"about": "Cartesian positions in Å, both relaxed in r²SCAN. The doped one has the lowest site at the interface, and began from PET-MAD's relaxed structure. Atoms count from 1.", "cell": [[7.6993, 0.0, 0.0], [0.0, 11.5489, 0.0], [0.0, 0.0, 61.4403]], "boundary_z": 37.01, "held_atoms": [1, 2, 9, 10, 17, 18, 25, 26, 33, 34, 41, 42, 49, 50, 51, 52, 53, 54, 55, 56, 57, 58, 59, 60, 203, 204, 205, 206, 207, 208, 231, 232, 233, 234, 235, 236], "clean": ["Si 1.612 9.623 7.817", "Si 1.960 11.547 9.103", "Si 3.880 7.698 10.462", "Si 3.843 9.622 11.823", "Si 5.769 5.773 13.184", "Si 5.771 7.698 14.546", "Si 7.696 3.849 15.907", "Si 7.696 5.773 17.268", "Si 1.611 1.923 7.817", "Si 1.960 3.848 9.103", "Si 3.880 11.547 10.463", "Si 3.843 1.923 11.823", "Si 5.768 9.623 13.184", "Si 5.771 11.548 14.545", "Si 7.696 7.698 15.907", "Si 7.696 9.623 17.268", "Si 1.612 5.772 7.815", "Si 1.960 7.697 9.101", "Si 3.880 3.848 10.462", "Si 3.844 5.773 11.822", "Si 5.768 1.924 13.184", "Si 5.771 3.849 14.545", "Si 7.696 11.548 15.907", "Si 7.696 1.924 17.268", "Si 5.461 9.623 7.817", "Si 5.809 11.547 9.104", "Si 0.031 7.698 10.462", "Si 7.694 9.623 11.823", "Si 1.919 5.773 13.184", "Si 1.922 7.698 14.546", "Si 3.846 3.849 15.907", "Si 3.847 5.773 17.270", "Si 5.461 1.923 7.818", "Si 5.810 3.848 9.103", "Si 0.031 11.548 10.463", "Si 7.693 1.924 11.823", "Si 1.919 9.623 13.184", "Si 1.922 11.548 14.546", "Si 3.846 7.698 15.908", "Si 3.847 9.623 17.269", "Si 5.461 5.773 7.819", "Si 5.810 7.699 9.102", "Si 0.031 3.848 10.463", "Si 7.693 5.774 11.823", "Si 1.919 1.924 13.184", "Si 1.922 3.849 14.545", "Si 3.846 11.548 15.908", "Si 3.847 1.924 17.270", "H 0.139 9.620 7.616", "H 2.179 9.625 6.444", "H 0.138 1.923 7.613", "H 2.178 1.923 6.444", "H 0.140 5.771 7.607", "H 2.183 5.771 6.444", "H 6.030 9.625 6.444", "H 3.989 9.624 7.611", "H 3.988 1.925 7.616", "H 6.027 1.922 6.444", "H 6.025 5.771 6.445", "H 3.988 5.775 7.619", "Si 1.921 1.924 18.631", "Si 1.921 3.849 19.993", "Si 3.847 11.548 21.353", "Si 3.847 1.924 22.714", "Si 5.771 9.623 24.077", "Si 5.768 11.547 25.440", "Si 7.697 7.697 26.792", "Si 7.697 9.624 28.146", "Si 1.915 5.775 29.522", "Si 1.898 7.696 30.891", "Si 3.847 3.857 32.232", "Si 1.921 5.773 18.631", "Si 1.922 7.698 19.992", "Si 3.847 3.849 21.352", "Si 3.847 5.773 22.714", "Si 5.769 1.923 24.079", "Si 5.769 3.849 25.440", "Si 7.697 0.002 26.793", "Si 7.697 1.924 28.158", "Si 1.897 9.624 29.532", "Si 1.901 0.002 30.892", "Si 3.847 7.711 32.206", "Si 1.921 9.623 18.631", "Si 1.921 11.548 19.992", "Si 3.847 7.698 21.353", "Si 3.847 9.624 22.714", "Si 5.769 5.774 24.079", "Si 5.767 7.700 25.440", "Si 7.697 3.848 26.797", "Si 7.697 5.775 28.154", "Si 1.920 1.922 29.522", "Si 1.921 3.849 30.879", "Si 3.847 11.531 32.213", "Si 5.772 1.924 18.631", "Si 5.773 3.849 19.993", "Si 7.697 11.548 21.355", "Si 7.697 1.923 22.720", "Si 1.924 9.623 24.077", "Si 1.926 11.547 25.440", "Si 3.847 7.705 26.812", "Si 3.847 9.624 28.191", "Si 5.779 5.775 29.522", "Si 5.795 7.696 30.891", "Si 7.696 3.840 32.241", "Si 5.772 5.773 18.631", "Si 5.772 7.698 19.992", "Si 7.697 3.849 21.358", "Si 7.697 5.775 22.720", "Si 1.926 1.923 24.079", "Si 1.925 3.849 25.440", "Si 3.847 11.541 26.810", "Si 3.847 1.920 28.165", "Si 5.797 9.624 29.532", "Si 5.793 0.002 30.892", "Si 7.696 7.661 32.301", "Si 5.772 9.623 18.631", "Si 5.772 11.548 19.992", "Si 7.697 7.698 21.355", "Si 7.697 9.623 22.717", "Si 1.925 5.774 24.079", "Si 1.927 7.700 25.440", "Si 3.847 3.849 26.807", "Si 3.847 5.777 28.168", "Si 5.774 1.922 29.522", "Si 5.773 3.849 30.879", "Si 7.696 0.042 32.299", "Si 3.846 5.809 33.565", "Si 5.703 2.028 34.978", "Si 5.066 3.852 36.390", "Si 7.696 0.201 37.576", "Si 3.847 9.616 33.587", "Si 5.723 5.667 34.976", "Si 5.811 7.656 36.257", "Si 3.846 1.902 33.548", "Si 5.766 9.623 34.952", "Si 5.719 0.039 36.260", "Si 7.696 7.516 37.722", "Si 7.696 5.704 33.667", "Si 1.990 2.028 34.978", "Si 2.627 3.852 36.390", "Si 3.846 0.170 37.734", "Si 7.696 9.631 33.609", "Si 1.970 5.667 34.976", "Si 1.881 7.657 36.257", "Si 7.696 1.983 33.689", "Si 1.927 9.623 34.952", "Si 1.974 0.039 36.260", "Si 3.846 7.515 37.580", "Sc 5.730 5.645 38.665", "Sc 5.792 2.062 38.659", "Sc 5.774 9.625 38.505", "Si 7.696 8.463 40.031", "Si 7.696 11.102 39.849", "Si 7.696 3.878 39.493", "Si 7.696 1.880 40.725", "Si 7.696 5.928 40.666", "Sc 5.781 0.092 41.779", "Sc 5.760 7.609 41.782", "Sc 5.772 3.851 41.670", "Si 7.696 2.369 43.061", "Si 7.696 5.395 43.002", "Si 7.696 9.623 42.428", "Si 7.696 7.673 43.831", "Si 7.696 0.046 43.830", "Sc 1.963 5.645 38.665", "Sc 1.901 2.062 38.659", "Sc 1.918 9.625 38.506", "Si 3.846 8.142 39.850", "Si 3.846 10.765 40.042", "Si 3.846 3.824 39.543", "Si 3.846 1.756 40.666", "Si 3.846 5.828 40.740", "Sc 1.912 0.092 41.779", "Sc 1.932 7.609 41.782", "Sc 1.921 3.851 41.670", "Si 3.846 2.286 42.998", "Si 3.846 5.348 43.068", "Si 3.846 9.626 42.438", "Si 3.846 7.661 43.840", "Si 3.846 0.022 43.839", "Sc 5.782 5.914 44.964", "Sc 5.764 1.788 44.961", "Sc 5.775 9.625 44.739", "Si 7.696 8.082 46.165", "Si 7.696 11.174 46.166", "Si 7.696 3.846 45.509", "Si 7.696 1.919 46.977", "Si 7.696 5.784 46.978", "Sc 5.770 0.152 48.126", "Sc 5.772 7.549 48.126", "Sc 5.769 3.851 47.872", "Si 7.696 2.297 49.312", "Si 7.696 5.402 49.315", "Si 7.696 9.626 48.685", "Si 7.696 7.701 50.164", "Si 7.696 -0.001 50.164", "Sc 5.771 5.949 51.251", "Sc 5.772 1.751 51.251", "Sc 5.772 9.624 51.050", "Si 7.696 8.220 52.550", "Si 7.696 11.029 52.549", "Si 7.696 3.850 51.865", "Si 7.696 1.890 53.252", "Si 7.696 5.809 53.252", "Sc 5.771 0.134 54.376", "Sc 5.771 7.565 54.376", "Sc 5.771 3.849 54.126", "Si 7.696 9.624 54.940", "Sc 1.911 5.914 44.963", "Sc 1.928 1.788 44.961", "Sc 1.917 9.625 44.739", "Si 3.846 8.094 46.174", "Si 3.846 11.153 46.172", "Si 3.846 3.856 45.514", "Si 3.846 1.911 46.975", "Si 3.846 5.789 46.975", "Sc 1.922 0.152 48.126", "Sc 1.920 7.549 48.126", "Sc 1.924 3.851 47.872", "Si 3.846 2.293 49.312", "Si 3.847 5.407 49.311", "Si 3.846 9.624 48.685", "Si 3.846 7.702 50.164", "Si 3.846 -0.002 50.165", "Sc 1.922 5.949 51.251", "Sc 1.921 1.751 51.251", "Sc 1.921 9.624 51.050", "Si 3.847 8.220 52.549", "Si 3.847 11.027 52.550", "Si 3.847 3.849 51.864", "Si 3.846 1.890 53.252", "Si 3.846 5.809 53.252", "Sc 1.922 0.134 54.376", "Sc 1.922 7.565 54.376", "Sc 1.922 3.849 54.126", "Si 3.846 9.624 54.940"], "doped": ["Si 1.612 9.623 7.962", "Si 1.960 11.547 9.248", "Si 3.880 7.692 10.606", "Si 3.843 9.614 11.967", "Si 5.768 5.760 13.327", "Si 5.771 7.683 14.688", "Si 7.695 3.827 16.050", "Si 7.695 5.751 17.410", "Si 1.611 1.923 7.962", "Si 1.960 3.848 9.247", "Si 3.880 11.541 10.608", "Si 3.843 1.916 11.967", "Si 5.768 9.610 13.328", "Si 5.771 11.534 14.688", "Si 7.695 7.678 16.049", "Si 7.695 9.601 17.410", "Si 1.612 5.772 7.960", "Si 1.960 7.697 9.246", "Si 3.880 3.842 10.607", "Si 3.843 5.765 11.967", "Si 5.768 1.911 13.327", "Si 5.771 3.833 14.688", "Si 7.695 11.529 16.050", "Si 7.695 1.902 17.414", "Si 5.461 9.623 7.961", "Si 5.809 11.547 9.249", "Si 0.031 7.692 10.606", "Si 7.693 9.615 11.967", "Si 1.919 5.760 13.327", "Si 1.921 7.683 14.688", "Si 3.846 3.828 16.049", "Si 3.846 5.751 17.410", "Si 5.461 1.923 7.963", "Si 5.810 3.848 9.248", "Si 0.031 11.541 10.607", "Si 7.693 1.916 11.967", "Si 1.918 9.610 13.328", "Si 1.921 11.534 14.689", "Si 3.846 7.678 16.049", "Si 3.846 9.601 17.409", "Si 5.461 5.773 7.964", "Si 5.810 7.699 9.247", "Si 0.031 3.842 10.607", "Si 7.693 5.766 11.966", "Si 1.918 1.911 13.327", "Si 1.921 3.833 14.689", "Si 3.846 11.529 16.050", "Si 3.846 1.902 17.412", "H 0.139 9.620 7.761", "H 2.179 9.625 6.589", "H 0.138 1.923 7.758", "H 2.178 1.923 6.589", "H 0.140 5.771 7.752", "H 2.183 5.771 6.589", "H 6.030 9.625 6.589", "H 3.989 9.624 7.756", "H 3.988 1.925 7.761", "H 6.027 1.922 6.589", "H 6.025 5.771 6.590", "H 3.988 5.775 7.764", "Si 1.922 1.897 18.775", "Si 1.921 3.821 20.136", "Si 3.845 11.509 21.499", "Si 3.845 1.887 22.855", "Si 5.774 9.573 24.218", "Si 5.769 11.498 25.571", "Si 7.695 7.650 26.990", "Si 7.695 9.601 28.334", "Si 1.946 5.696 29.677", "Si 1.908 7.633 31.015", "Si 3.845 3.540 32.463", "Si 1.921 5.745 18.771", "Si 1.921 7.669 20.130", "Si 3.845 3.818 21.500", "Si 3.845 5.745 22.861", "Si 5.770 1.880 24.215", "Si 5.771 3.809 25.569", "Si 7.695 -0.056 26.927", "Si 7.694 1.872 28.268", "Si 1.932 9.587 29.692", "Si 1.952 -0.011 31.037", "Si 3.845 7.641 32.333", "Si 1.921 9.596 18.771", "Si 1.922 11.517 20.135", "Si 3.845 7.663 21.491", "Si 3.845 9.579 22.861", "Si 5.773 5.740 24.221", "Si 5.781 7.656 25.598", "Si 7.695 3.805 26.928", "Si 7.694 5.695 28.335", "Si 1.917 1.865 29.620", "Si 1.962 3.747 31.022", "Si 3.845 11.744 32.464", "Si 5.769 1.897 18.775", "Si 5.769 3.821 20.136", "Si 7.695 11.512 21.494", "Si 7.695 1.886 22.854", "Si 1.916 9.573 24.218", "Si 1.921 11.498 25.571", "Si 3.845 7.654 26.943", "Si 3.845 9.571 28.313", "Si 5.744 5.696 29.676", "Si 5.782 7.633 31.015", "Si 7.694 3.768 32.297", "Si 5.770 5.745 18.771", "Si 5.770 7.669 20.130", "Si 7.695 3.815 21.497", "Si 7.695 5.741 22.856", "Si 1.920 1.880 24.215", "Si 1.919 3.809 25.569", "Si 3.845 11.488 26.931", "Si 3.845 1.869 28.272", "Si 5.758 9.587 29.692", "Si 5.737 -0.011 31.037", "Si 7.694 7.589 32.407", "Si 5.770 9.596 18.771", "Si 5.769 11.517 20.135", "Si 7.695 7.663 21.490", "Si 7.695 9.583 22.853", "Si 1.917 5.740 24.221", "Si 1.909 7.656 25.598", "Si 3.845 3.802 26.925", "Si 3.845 5.723 28.289", "Si 5.772 1.865 29.620", "Si 5.727 3.747 31.021", "Si 7.694 -0.017 32.341", "Si 3.845 5.660 33.668", "Si 5.437 1.949 34.732", "Si 5.051 3.661 36.349", "Si 7.695 0.355 37.310", "Si 3.845 9.628 33.668", "Si 5.725 5.574 35.064", "Si 5.890 7.588 36.298", "C 3.845 1.856 33.533", "Si 5.770 9.554 35.010", "Si 5.633 0.057 36.169", "Si 7.696 7.583 37.892", "Si 7.694 5.612 33.752", "Si 2.251 1.949 34.731", "Si 2.636 3.661 36.347", "Si 3.846 0.214 37.724", "Si 7.695 9.585 33.670", "Si 1.964 5.574 35.062", "Si 1.802 7.588 36.297", "Si 7.694 1.904 33.699", "Si 1.921 9.554 35.011", "Si 2.058 0.058 36.169", "Si 3.845 7.564 37.521", "Sc 5.682 5.677 38.578", "Sc 5.823 2.076 38.676", "Sc 5.807 9.660 38.459", "Si 7.699 9.291 40.405", "Si 7.698 11.592 39.597", "Si 7.697 3.910 39.521", "Si 7.699 2.013 41.022", "Si 7.698 6.159 40.408", "Sc 5.784 0.062 41.703", "Sc 5.790 7.679 41.744", "Sc 5.739 3.918 41.661", "Si 7.698 3.314 43.491", "Si 7.699 5.663 42.760", "Si 7.699 9.730 42.704", "Si 7.699 7.720 43.889", "Si 7.699 0.338 43.721", "Sc 2.014 5.677 38.580", "Sc 1.872 2.076 38.676", "Sc 1.891 9.660 38.458", "Si 3.849 8.129 39.776", "Si 3.850 10.762 39.976", "Si 3.848 3.862 39.494", "Si 3.849 1.806 40.633", "Si 3.849 5.861 40.737", "Sc 1.914 0.061 41.700", "Sc 1.908 7.679 41.743", "Sc 1.958 3.918 41.662", "Si 3.849 2.290 42.964", "Si 3.849 5.370 43.081", "Si 3.850 9.654 42.448", "Si 3.848 7.671 43.839", "Si 3.848 0.051 43.831", "Sc 5.831 5.873 44.914", "Sc 5.771 1.877 44.935", "Sc 5.766 9.669 44.754", "Si 7.697 8.203 46.215", "Si 7.697 11.229 46.078", "Si 7.696 3.880 45.793", "Si 7.698 1.884 47.002", "Si 7.697 5.894 46.996", "Sc 5.772 0.147 48.104", "Sc 5.759 7.585 48.119", "Sc 5.756 3.875 47.899", "Si 7.698 2.314 49.321", "Si 7.697 5.413 49.318", "Si 7.697 9.635 48.673", "Si 7.696 7.714 50.158", "Si 7.696 0.011 50.159", "Sc 5.771 5.959 51.249", "Sc 5.770 1.757 51.249", "Sc 5.774 9.634 51.047", "Si 7.697 8.223 52.546", "Si 7.697 11.026 52.549", "Si 7.698 3.855 51.867", "Si 7.696 1.890 53.252", "Si 7.696 5.809 53.252", "Sc 5.771 0.134 54.376", "Sc 5.771 7.565 54.376", "Sc 5.771 3.849 54.126", "Si 7.696 9.624 54.940", "Sc 1.865 5.871 44.914", "Sc 1.925 1.879 44.935", "Sc 1.931 9.669 44.755", "Si 3.848 8.142 46.172", "Si 3.848 11.151 46.167", "Si 3.849 3.902 45.517", "Si 3.848 1.920 46.962", "Si 3.847 5.829 46.949", "Sc 1.923 0.147 48.105", "Sc 1.936 7.586 48.119", "Sc 1.938 3.875 47.898", "Si 3.846 2.279 49.304", "Si 3.846 5.461 49.289", "Si 3.847 9.643 48.678", "Si 3.848 7.726 50.169", "Si 3.848 0.004 50.160", "Sc 1.923 5.963 51.250", "Sc 1.923 1.752 51.251", "Sc 1.920 9.634 51.047", "Si 3.846 8.232 52.556", "Si 3.846 11.039 52.543", "Si 3.845 3.851 51.863", "Si 3.847 1.890 53.252", "Si 3.847 5.809 53.252", "Sc 1.922 0.134 54.376", "Sc 1.922 7.565 54.376", "Sc 1.922 3.849 54.126", "Si 3.847 9.624 54.940"]}, "notes_on_the_results": {"warnings": ["At the interface r²SCAN puts C 0.32 eV lower as an interstitial, so the main values aren't those of its lowest site.", "On some of the other sites r²SCAN's Fermi level reaches a band edge, which limits their shifts.", "At the interface, the lowest site is a distorted one only at the higher density, and the lower density's values take an undistorted one.", "Inside Sc₃Si₅, r²SCAN puts C 1.05 eV lower as an interstitial, so the main value from there isn't counted from its lowest site.", "1 of the relaxed structures had rearranged the cell in a way that also lowers the clean one, and was set aside. So the clean structure isn't the lowest of its composition."]}, "run_times": ["r²SCAN relaxation in our DFT code, 53 runs (236 to 237 atoms): 273 to 1,093 s each on 16 vCPUs (AMD EPYC, Intel Xeon).", "search of the dopant's sites with the learned potential PET-MAD (236 atoms): 783 s on 16 vCPUs (Intel Xeon).", "r²SCAN single point in our DFT code, 19 runs (2 to 237 atoms): 3 to 722 s each on 16 vCPUs (AMD EPYC).", "r²SCAN single point in our DFT code, 15 runs (236 to 472 atoms): 308 to 780 s each on 32 vCPUs (AMD EPYC).", "HSE06 single point in our DFT code, 11 runs (236 to 237 atoms): 108 to 390 s each on 32 vCPUs (AMD EPYC).", "HSE06 single point in our DFT code, 2 runs (2 to 236 atoms): 7 to 242 s each on 16 vCPUs (AMD EPYC).", "r²SCAN relaxation in our DFT code, 6 runs (472 atoms): 457 to 1,100 s each on 32 vCPUs (AMD EPYC).", "run in our DFT code that needed a larger machine, 2 runs (472 atoms): 640 to 676 s each on 32 vCPUs (AMD EPYC).", "r²SCAN single point in our DFT code, 2 runs (472 atoms): 441 to 656 s each on 60 vCPUs (Intel Xeon).", "r²SCAN band edges of a bulk crystal in our DFT code, 2 runs (2 atoms): 5 s each on 16 vCPUs (AMD EPYC).", "HSE06 band edges of a bulk crystal in our DFT code (2 atoms): 7 s on 16 vCPUs (AMD EPYC)."]}